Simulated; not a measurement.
{"material": "amorphous Ge₁₃Se₈₇", "family": "infrared chalcogenide glasses", "design": {"base": "Se", "second": "Ge", "second_percent": 13, "third": null, "third_percent": 0, "fourth": null, "fourth_percent": 0}, "nominal_atomic_percent": {"Ge": 13.0, "Se": 87.0}, "method": "One cell of this glass, which learned potentials quenched from the melt and DFT then relaxed. One cell's values scatter about the glass's. The melts were cooled under a load, which was chosen to bring six trial glasses near their measured densities. So fast a quench leaves more disorder than a real glass has, and the composition may really crystallise or unmix. VASP then calculated the cells in r²SCAN+rVV10 at one k-point, without spin. A cell counts as relaxed if no force is over 0.15 eV/Å. A learned potential proposes how the ions follow a strain or a field, and directions in which it slides are pinned. That can leave one cell's modulus a fifth too high. The moduli are Voigt's averages, an upper bound. Neighbours are counted within 0.4 Å of the sum of their covalent radii but not across four-membered rings, and their means are over the atoms. The mean bond length averages each kind of bond's median. The formation energy is from the elements' crystals and molecules, whose runs had their own cutoff and k-meshes, with no correction. The electrons' responses are plain r²SCAN's. The spectrum is of independent electrons on a finer mesh, with the empty bands raised by HSE06's shift. Tauc's line is fitted where α is 100,000 to 400,000 per cm. The index is at 1550 nm, from that spectrum alone. The index leaves out the defects' absorption, below the Tauc gap or under 0.25 eV in r²SCAN. A nearly gapless cell's index can be a fifth from the others'.", "check_against_measurements": {"summary": "Against measurements on chalcogenide films and glasses, this method's mean error, and its root-mean-square error in a change, were: density 3% low and 4% (32 cases, and 1 with no value); Young's modulus 14% low and 20% (32 cases); index 7% high and 11% (18 cases); dielectric constant κ 4% high and 24% (8 cases, and 2 with no value); Tauc gap 22% low and 29% (27 cases). Over amorphous materials of all sorts, they were 1% high and 2% for 50 bond lengths, and 1% high and 13% for 53 coordination numbers. Between like materials the Tauc gap did no better than predicting no change. There were too few cases to judge dielectric constant κ. No formation energy or thermal conductivity was compared.", "properties": {"density": {"bar": "met", "least_change_taken_as_resolved": "10%"}, "Young's modulus": {"bar": "missed, with an error in a change of 20%, against a bar of 13% and 44% for predicting no change", "least_change_taken_as_resolved": "22%"}, "refractive index": {"bar": "missed, with an error in a change of 11%, against a bar of 3.5% and 22% for predicting no change", "least_change_taken_as_resolved": "13%"}, "mean bond length": {"bar": "missed, with an error in a change of 2.7% among films, against a bar of 2% and 22% for predicting no change", "least_change_taken_as_resolved": "4%"}, "mean coordination number": {"bar": "missed, with an error in a change of 13% (15% among films), against a bar of 10% and 69% for predicting no change", "least_change_taken_as_resolved": "17%"}}, "failed": {"Tauc gap, between like materials": "an error in a change of 29%, against a bar of 9% and 24% for predicting no change"}}, "atoms_in_the_cell": {"Ge": 13, "Se": 87}, "density_g_per_cm3": 4.231, "youngs_modulus_gpa": 12.535, "mean_coordination": 2.26, "mean_bond_length_angstrom": 2.367, "formation_energy_ev_per_atom": -0.023, "bulk_modulus_gpa": 10.92, "shear_modulus_gpa": 4.789, "failures": [], "structure_from_the_learned_potential": {"cubic_cell_side_angstrom": 14.523, "positions_angstrom": {"Ge": [[4.892, 6.14, 3.11], [2.108, 7.214, 13.059], [3.602, 5.611, 10.889], [13.309, 3.857, 6.317], [9.42, 0.497, 10.984], [3.873, 0.805, 2.01], [7.099, 13.541, 2.61], [6.85, 13.614, 10.06], [3.856, 7.457, 5.703], [3.21, 14.008, 10.243], [1.297, 2.34, 1.688], [12.86, 8.037, 8.721], [9.011, 5.149, 0.893]], "Se": [[9.704, 2.823, 4.821], [10.326, 6.789, 14.305], [12.42, 3.963, 12.243], [0.195, 9.495, 9.051], [4.281, 9.868, 14.389], [7.906, 13.968, 0.398], [0.007, 4.047, 2.814], [12.405, 7.5, 6.401], [10.692, 10.279, 13.234], [3.353, 0.902, 6.894], [12.056, 7.067, 2.959], [2.163, 9.078, 6.19], [4.544, 6.426, 0.774], [8.867, 11.609, 5.312], [5.591, 10.779, 8.055], [8.94, 2.092, 2.637], [9.702, 1.784, 12.974], [12.634, 6.193, 11.701], [7.743, 9.148, 14.329], [0.287, 8.695, 12.666], [4.106, 7.714, 11.861], [12.957, 2.899, 4.116], [4.8, 6.818, 7.81], [0.16, 2.245, 14.071], [2.842, 12.15, 8.851], [8.165, 4.716, 8.675], [13.149, 13.108, 5.572], [1.582, 10.527, 11.956], [5.368, 3.965, 11.126], [0.907, 12.721, 7.631], [4.027, 1.435, 9.105], [8.722, 12.752, 11.248], [3.341, 12.216, 4.723], [11.399, 0.119, 6.281], [12.314, 11.039, 6.163], [13.884, 11.827, 2.597], [5.583, 8.122, 4.227], [8.318, 6.049, 2.993], [2.62, 11.386, 13.892], [5.629, 0.653, 3.575], [6.27, 0.981, 14.242], [7.543, 1.337, 9.781], [1.75, 1.94, 12.423], [2.173, 10.265, 4.171], [12.283, 6.029, 0.844], [10.599, 13.618, 8.165], [11.298, 9.231, 10.057], [1.712, 5.028, 12.199], [2.923, 5.577, 8.612], [1.679, 0.278, 2.799], [10.737, 10.438, 4.494], [9.447, 7.78, 10.422], [6.587, 4.46, 3.214], [7.935, 2.126, 6.159], [10.481, 3.301, 1.386], [2.149, 2.753, 6.276], [7.339, 9.25, 7.739], [2.342, 7.332, 0.894], [11.316, 3.511, 7.554], [7.134, 5.104, 12.095], [2.973, 5.645, 4.409], [14.098, 9.811, 1.452], [6.127, 11.402, 2.528], [3.527, 3.112, 1.474], [12.651, 11.507, 13.293], [10.084, 5.593, 7.72], [9.383, 10.494, 0.769], [14.116, 8.141, 3.105], [4.332, 14.218, 14.498], [5.029, 13.15, 11.503], [10.034, 3.784, 11.835], [14.253, 6.087, 6.169], [12.251, 0.002, 0.845], [1.287, 14.233, 11.604], [6.5, 12.93, 7.807], [5.561, 11.467, 4.797], [12.068, 13.747, 13.068], [13.849, 11.69, 9.024], [11.53, 0.426, 9.894], [11.719, 12.71, 2.161], [6.274, 10.559, 13.153], [13.769, 6.043, 9.609], [7.631, 9.13, 10.144], [6.83, 4.098, 6.82], [6.924, 4.522, 14.448], [0.216, 2.567, 7.679], [8.908, 13.671, 4.167]]}}, "structure_relaxed_by_dft": {"cubic_cell_side_angstrom": 14.529, "positions_angstrom": {"Ge": [[4.664, 6.068, 2.92], [2.028, 7.56, 13.002], [3.541, 6.136, 10.754], [13.274, 3.65, 6.232], [9.563, 0.552, 11.07], [3.962, 0.714, 1.973], [7.198, 13.395, 2.668], [7.031, 13.66, 10.053], [3.512, 7.493, 5.424], [3.398, 14.022, 10.14], [1.327, 2.22, 1.582], [13.128, 7.788, 8.675], [8.786, 5.202, 0.856]], "Se": [[9.556, 2.652, 4.792], [10.131, 6.854, 14.29], [12.212, 3.981, 12.402], [0.635, 8.971, 9.052], [4.275, 9.89, 14.503], [8.013, 13.708, 0.436], [14.256, 3.762, 2.551], [12.617, 7.409, 6.341], [10.574, 10.449, 13.394], [3.351, 0.858, 6.814], [11.893, 6.862, 2.942], [1.885, 9.207, 5.862], [4.401, 6.416, 0.575], [8.925, 11.447, 5.405], [5.888, 10.658, 8.232], [8.733, 2.091, 2.584], [9.792, 1.742, 13.13], [12.785, 6.102, 11.753], [7.704, 9.244, 14.435], [0.122, 8.978, 12.811], [3.852, 8.304, 11.653], [13.017, 2.51, 4.097], [4.551, 6.753, 7.444], [0.305, 2.281, 13.908], [3.055, 12.125, 8.785], [8.163, 4.903, 8.443], [13.281, 13.14, 5.727], [1.346, 11.011, 12.594], [5.613, 4.886, 10.729], [0.908, 12.456, 7.872], [4.257, 1.388, 8.953], [8.874, 12.797, 11.284], [3.382, 12.278, 4.626], [11.454, 0.084, 6.307], [12.405, 11.063, 6.279], [13.754, 11.746, 2.765], [5.358, 8.057, 4.055], [8.042, 5.999, 2.987], [2.527, 11.442, 0.053], [5.705, 0.517, 3.568], [6.515, 0.874, 14.305], [7.699, 1.402, 9.846], [1.919, 2.007, 12.266], [2.158, 10.431, 3.872], [12.075, 5.98, 0.738], [10.759, 13.689, 8.291], [11.601, 9.137, 9.912], [1.849, 5.33, 12.203], [2.63, 5.903, 8.57], [1.715, 0.112, 2.615], [10.883, 10.411, 4.593], [9.879, 7.598, 10.572], [6.33, 4.383, 3.112], [7.831, 2.027, 6.22], [10.289, 3.393, 1.422], [2.122, 2.727, 6.32], [7.578, 9.085, 8.05], [2.301, 7.559, 0.825], [11.277, 3.508, 7.508], [6.937, 6.035, 12.259], [2.625, 5.704, 4.095], [13.834, 9.778, 1.496], [6.213, 11.259, 2.628], [3.567, 3.026, 1.498], [12.592, 11.593, 13.44], [10.058, 5.593, 7.314], [9.378, 10.522, 0.975], [13.906, 8.052, 3.07], [4.484, 14.223, 14.436], [5.182, 13.23, 11.476], [9.819, 3.807, 12.055], [14.31, 5.829, 6.018], [12.352, 0.092, 1.018], [1.428, 14.332, 11.417], [6.753, 12.833, 7.838], [5.529, 11.382, 4.864], [12.121, 13.874, 13.241], [14.223, 11.124, 9.393], [11.682, 0.56, 9.981], [11.678, 12.836, 2.315], [6.251, 10.684, 13.305], [13.622, 5.654, 9.559], [8.016, 8.922, 10.42], [6.723, 4.026, 6.777], [6.753, 4.62, 14.232], [0.179, 2.438, 7.689], [8.901, 13.551, 4.369]]}}, "run_times": ["melt and quench on a learned NEP in LAMMPS, and an anneal on PET-MAD-S 1.6, 6 runs (100 atoms): 1,017 to 1,176 s each on 4 vCPUs (AMD EPYC).", "r²SCAN+rVV10 relaxation in VASP, 6 runs (100 atoms): 419 to 1,394 s each on 16 vCPUs (AMD EPYC, Intel Xeon).", "r²SCAN response to a field in VASP, 4 runs (100 atoms): 1,556 to 2,713 s each on 16 vCPUs (AMD EPYC, Intel Xeon).", "r²SCAN+rVV10 force constants in VASP, 4 runs (100 atoms): 527 to 713 s each on 16 vCPUs (AMD EPYC).", "r²SCAN+rVV10 elastic constants in VASP, 6 runs (100 atoms): 712 to 1,462 s each on 16 vCPUs (AMD EPYC, Intel Xeon).", "HSE06 levels in VASP, 4 runs (100 atoms): 146 to 240 s each on 16 vCPUs (AMD EPYC, Intel Xeon).", "r²SCAN optical spectrum in VASP, 4 runs (100 atoms): 519 to 1,021 s each on 16 vCPUs (AMD EPYC)."]}